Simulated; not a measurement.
{"formula": "Sr3PuRe2N8", "space_group": "P-3m1", "property": "band gap", "method": {"name": "HSE06, without phonons or spin–orbit coupling", "program": "dft", "known_error": "We have no test on such magnets, and in our tests on four magnetic dioxides of actinides HSE06 missed the measured gap by 0.3 eV on average."}, "notes": ["Whether the gap is direct is judged in the zone of the magnetic cell, which is twice as large as the crystal's primitive cell and folds its bands.", "Spin–orbit coupling, which is left out, splits a partly filled f shell, and may change this gap markedly.", "The remaining notes are on the crystal's structure and ground state.", "A partly filled 5f shell has several states in r²SCAN, and a calculation can end in one that is up to 0.1 eV per atom above the lowest, with another gap and another ranking of the magnetic orders.", "r²SCAN puts the filled 5f levels of plutonium too high and the empty ones too low, so the real gap may be much wider than r²SCAN's.", "r²SCAN can choose the wrong magnetic order, or give one to a crystal that really has none."], "caution": "The crystal's structure or ground state is in some doubt; see the notes after the results.", "structure": {"cell": {"a": 5.976, "c": 7.466}, "sites": [["Sr", "1a", 0, 0, 0], ["Sr", "2d", "1/3", "2/3", 0.337], ["Pu", "1b", 0, 0, 0.5], ["Re", "2d", "1/3", "2/3", 0.7831], ["N", "2d", "1/3", "2/3", 0.017], ["N", "6i", 0.1693, 0.8307, 0.6925]], "relaxed_in": "r²SCAN", "starting_structure": "a calculated one from the Alexandria database"}, "values": {"band_gap_eV": 2.13, "gap_type": "direct", "least_direct_gap_eV": 2.13, "band_gap_with_spin_orbit_eV": null}, "ground_state": {"method": "r²SCAN", "program": "dft", "energy_above_hull_meV_per_atom": 0, "band_gap_eV": 0.87, "band_gap_with_spin_orbit_eV": 0.96, "magnetic_order": "antiferromagnetic"}, "notes_on_the_results": {"notes": ["HSE06 with spin–orbit coupling isn't set up here for magnets. The change that the coupling makes in r²SCAN would leave a gap of 2.21 eV, but what it does to this partly filled shell there needn't hold in HSE06.", "The remaining notes are on the crystal's structure and ground state.", "The ground state's moments on plutonium are the spins alone, without the orbital moments that spin–orbit coupling brings. The real moments on plutonium, and their order, may be quite different, or they may vanish."]}, "run_times": {"this_property": ["HSE06 single point with band energies, 2 runs (28 atoms, 18 k-points, bands at 6 k-points, spin-polarised): 12 to 15 min each on 16 vCPUs.", "PBEsol+U single point, 2 runs (28 atoms, 8 k-points, spin-polarised): 37 to 42 s each on 4 vCPUs (Intel Xeon).", "PBEsol+U search for the lowest filling of the orbitals (28 atoms, 8 k-points, spin-polarised, light settings): 4.7 min on 4 vCPUs (Intel Xeon).", "Together these used 7.7 vCPU-hours."]}}